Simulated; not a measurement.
{"material": "monolayer PdSe₂ on NiTe₂", "family": "contacts to monolayer semiconductors", "design": {"channel": "PdSe2", "contact": "NiTe2", "face": null}, "system": "monolayer PdSe₂ on NiTe₂", "channel": "PdSe₂", "contact": "NiTe₂", "contact_structure": "1T", "contact_face": "(0001)", "method": "One unstrained sheet on a slab of the contact, relaxed in r²SCAN+rVV10 by our DFT code, with 0.1 eV of Gaussian smearing, from a structure that the learned potential PET-MAD had chosen and relaxed. The free sheet's HSE06 band edges, with spin–orbit shifts from r²SCAN in VASP, are placed by the electrostatic potential at the sheet's innermost atoms. The values are the cells' weighted mean.", "check_against_measurements": {"summary": "Against published spectra of 18 monolayers on clean conductors (such as those of Bruix et al.), hole barriers were 0.20 eV off (root mean square, and 0.64 at worst), and the change from one channel to another 0.13 eV off, while three monolayer transistors' electron barriers (Xing et al. and Liu et al.) were 0.16 to 0.63 eV under the calculated ones. The change from one contact to another is much less sure: in those spectra it was 0.23 eV off, no better than predicting no change (0.20), and in devices, mostly of thicker flakes that were calculated as one sheet, it was 0.34 eV off against 0.42, a gain that rests on one laboratory's series, with only 5 of 14 large calculated changes measured at half their size or more. One more measured contact gave no result, as its relaxation didn't settle. A later comparison, with one spectrum each of MoSSe, WSSe, PtTe₂, phosphorene, arsenene and PbI₂ (such as that of Sakano et al.), was worse: their hole barriers were 0.38 eV off (0.73 for phosphorene), and a change of channel 0.41 eV, against 0.73 for predicting none. Beyond those, only the dichalcogenides of Mo and W, PtSe₂, InSe and GaSe were compared. The other properties, the metallic compounds and most of the other contacts weren't.", "properties": {"electron barrier": {"bar": "missed, with an error of 0.23 eV in a change of contact in spectra, against 0.20 for predicting no change, though it met the bar in devices and, over all the spectra, for a change of channel", "least_change_taken_as_resolved": "0.45 eV"}, "hole barrier": {"bar": "missed, with an error of 0.23 eV in a change of contact in spectra, against 0.20 for predicting no change, though it met the bar in devices and, over all the spectra, for a change of channel", "least_change_taken_as_resolved": "0.45 eV"}}, "failed": {"a barrier's change between two contacts, against spectra": "an error in a change of 0.23 eV, against a bar of 0.40 and 0.20 for predicting no change, though it beat that against devices"}}, "limits": "This is an ideal, clean and static contact to an undoped sheet, unlike a metal that is evaporated straight onto one. The free sheet's edges are moved rigidly, which leaves out the contact's screening of the gap and the mixing of their states. Barriers read from transistors can be far lower. Only pure Fe, Co and Ni have spin, and no charge density wave is looked for, though a contact's free top layer can relax into one. The sheet can shift one thin slab's work function by up to about 0.3 eV.", "definitions": "The electron barrier is the sheet's conduction edge less the Fermi level, and the hole barrier the Fermi level less its valence edge. The spacing is between the two facing planes of atoms. The work of separation parts the two without letting either relax.", "free_sheet": {"structure": "pentagonal", "lattice_A": [5.642, 5.847], "ionisation_energy_eV": 5.971, "electron_affinity_eV": 3.726}, "values": {"electron_barrier_eV": 0.942, "hole_barrier_eV": 1.303, "work_function_of_slab_underside_eV": 4.659, "vacuum_level_change_on_adding_sheet_eV": 0.062, "rigid_work_of_separation_J_per_m2": 0.332, "spacing_between_outer_planes_A": 3.085}, "cells": [{"contact_thickness": "2 layers", "contact_strains": [0.0151, 0.0122], "area_A2": 197.9, "weight": 1, "values": {"electron_barrier_eV": 0.942, "hole_barrier_eV": 1.303, "work_function_of_slab_underside_eV": 4.659, "vacuum_level_change_on_adding_sheet_eV": 0.062, "rigid_work_of_separation_J_per_m2": 0.332, "spacing_between_outer_planes_A": 3.085}, "largest_force_eV_per_A": 0.02, "structure_from_learned_potential": {"cell_A": [[0.0, 11.693, 0.0], [-16.925, -5.847, 0.0], [0.0, 0.0, 26.606]], "symbols": ["Se", "Se", "Pd", "Pd", "Se", "Se", "Se", "Se", "Pd", "Pd", "Se", "Se", "Se", "Se", "Pd", "Pd", "Se", "Se", "Se", "Se", "Pd", "Pd", "Se", "Se", "Se", "Se", "Pd", "Pd", "Se", "Se", "Se", "Se", "Pd", "Pd", "Se", "Se", "Te", "Te", "Te", "Te", "Te", "Te", "Te", "Te", "Te", "Te", "Te", "Te", "Te", "Te", "Te", "Ni", "Ni", "Ni", "Ni", "Ni", "Ni", "Ni", "Ni", "Ni", "Ni", "Ni", "Ni", "Ni", "Ni", "Ni", "Te", "Te", "Te", "Te", "Te", "Te", "Te", "Te", "Te", "Te", "Te", "Te", "Te", "Te", "Te", "Te", "Te", "Te", "Te", "Te", "Te", "Te", "Te", "Te", "Te", "Te", "Te", "Te", "Te", "Te", "Ni", "Ni", "Ni", "Ni", "Ni", "Ni", "Ni", "Ni", "Ni", "Ni", "Ni", "Ni", "Ni", "Ni", "Ni", "Te", "Te", "Te", "Te", "Te", "Te", "Te", "Te", "Te", "Te", "Te", "Te", "Te", "Te", "Te"], "positions_A": [[-26.77, 4.2, 19.502], [-25.143, 7.13, 19.488], [-24.561, 4.892, 18.719], [-21.736, 7.798, 18.589], [-23.984, 8.474, 17.896], [-22.329, 5.518, 17.938], [-26.761, 10.018, 19.494], [-25.159, 12.934, 19.534], [-24.568, 10.729, 18.664], [-21.725, 13.651, 18.716], [-23.959, 14.342, 18.049], [-22.358, 11.434, 17.908], [-21.114, 4.191, 19.506], [-19.521, 7.124, 19.412], [-18.916, 4.873, 18.678], [-16.087, 7.796, 18.65], [-18.298, 8.47, 17.875], [-16.656, 5.508, 18.006], [-21.139, 10.025, 19.376], [-19.52, 12.932, 19.481], [-18.922, 10.726, 18.608], [-16.089, 13.653, 18.739], [-18.318, 14.318, 17.976], [-16.688, 11.44, 17.915], [-15.493, 4.172, 19.606], [-13.889, 7.119, 19.485], [-13.295, 4.869, 18.749], [-10.436, 7.801, 18.734], [-12.642, 8.492, 18.0], [-11.081, 5.556, 18.029], [-15.518, 10.036, 19.427], [-13.878, 12.947, 19.511], [-13.287, 10.73, 18.685], [-10.448, 13.646, 18.683], [-12.693, 14.321, 17.981], [-11.05, 11.403, 17.972], [-0.026, 0.054, 14.835], [-0.004, 3.862, 14.915], [-3.385, 1.951, 14.948], [-6.777, 0.027, 14.935], [-10.129, -1.975, 14.964], [-13.55, -3.942, 14.883], [0.066, 7.819, 14.932], [-3.313, 5.848, 14.973], [-6.746, 3.91, 14.88], [-10.12, 1.977, 14.985], [-13.512, 0.004, 15.004], [-3.358, 9.767, 14.96], [-6.707, 7.769, 14.861], [-10.076, 5.864, 14.882], [-13.545, 3.956, 14.914], [-1.155, 1.972, 13.578], [-1.082, 5.857, 13.666], [-4.473, 3.917, 13.656], [-7.888, 1.963, 13.632], [-11.252, 0.003, 13.706], [-14.646, -1.938, 13.672], [-1.116, 9.742, 13.637], [-4.445, 7.794, 13.65], [-7.854, 5.848, 13.563], [-11.262, 3.912, 13.66], [-14.616, 1.952, 13.661], [-4.507, 0.001, 13.653], [-7.876, -1.954, 13.651], [-11.272, -3.898, 13.636], [-14.687, 5.848, 13.559], [-2.269, -0.008, 12.357], [-2.243, 3.946, 12.361], [-5.608, 1.963, 12.385], [-9.013, 0.001, 12.399], [-12.392, -1.919, 12.405], [-15.794, -3.854, 12.343], [-2.21, 7.788, 12.389], [-5.575, 5.861, 12.356], [-9.023, 3.894, 12.347], [-12.361, 1.942, 12.413], [-15.747, 0.015, 12.397], [-5.608, -1.954, 12.382], [-9.026, 7.813, 12.366], [-12.406, 5.844, 12.358], [-15.786, 3.862, 12.339], [0.0, 0.0, 9.564], [0.0, 3.898, 9.564], [-3.385, 1.949, 9.564], [-6.77, 0.0, 9.564], [-10.155, -1.949, 9.564], [-13.54, -3.898, 9.564], [0.0, 7.795, 9.564], [-3.385, 5.847, 9.564], [-6.77, 3.898, 9.564], [-10.155, 1.949, 9.564], [-13.54, 0.0, 9.564], [-3.385, 9.744, 9.564], [-6.77, 7.795, 9.564], [-10.155, 5.847, 9.564], [-13.54, 3.898, 9.564], [-1.128, 1.949, 8.303], [-1.128, 5.847, 8.303], [-4.513, 3.898, 8.303], [-7.898, 1.949, 8.303], [-11.283, 0.0, 8.303], [-14.668, -1.949, 8.303], [-1.128, 9.744, 8.303], [-4.513, 7.795, 8.303], [-7.898, 5.847, 8.303], [-11.283, 3.898, 8.303], [-14.668, 1.949, 8.303], [-4.513, 0.0, 8.303], [-7.898, -1.949, 8.303], [-11.283, -3.898, 8.303], [-14.668, 5.847, 8.303], [-2.257, 0.0, 7.0], [-2.257, 3.898, 7.0], [-5.642, 1.949, 7.0], [-9.026, 0.0, 7.0], [-12.411, -1.949, 7.0], [-15.796, -3.898, 7.0], [-2.257, 7.795, 7.0], [-5.642, 5.847, 7.0], [-9.026, 3.898, 7.0], [-12.411, 1.949, 7.0], [-15.796, 0.0, 7.0], [-5.642, -1.949, 7.0], [-9.026, 7.795, 7.0], [-12.411, 5.847, 7.0], [-15.796, 3.898, 7.0]]}, "structure_after_dft": {"cell_A": [[0.0, 11.693, 0.0], [-16.925, -5.847, 0.0], [0.0, 0.0, 26.606]], "symbols": ["Se", "Se", "Pd", "Pd", "Se", "Se", "Se", "Se", "Pd", "Pd", "Se", "Se", "Se", "Se", "Pd", "Pd", "Se", "Se", "Se", "Se", "Pd", "Pd", "Se", "Se", "Se", "Se", "Pd", "Pd", "Se", "Se", "Se", "Se", "Pd", "Pd", "Se", "Se", "Te", "Te", "Te", "Te", "Te", "Te", "Te", "Te", "Te", "Te", "Te", "Te", "Te", "Te", "Te", "Ni", "Ni", "Ni", "Ni", "Ni", "Ni", "Ni", "Ni", "Ni", "Ni", "Ni", "Ni", "Ni", "Ni", "Ni", "Te", "Te", "Te", "Te", "Te", "Te", "Te", "Te", "Te", "Te", "Te", "Te", "Te", "Te", "Te", "Te", "Te", "Te", "Te", "Te", "Te", "Te", "Te", "Te", "Te", "Te", "Te", "Te", "Te", "Te", "Ni", "Ni", "Ni", "Ni", "Ni", "Ni", "Ni", "Ni", "Ni", "Ni", "Ni", "Ni", "Ni", "Ni", "Ni", "Te", "Te", "Te", "Te", "Te", "Te", "Te", "Te", "Te", "Te", "Te", "Te", "Te", "Te", "Te"], "positions_A": [[-26.758, 4.201, 19.647], [-25.12, 7.141, 19.562], [-24.582, 4.901, 18.787], [-21.768, 7.807, 18.392], [-24.07, 8.489, 17.848], [-22.397, 5.521, 17.864], [-26.736, 10.017, 19.625], [-25.143, 12.926, 19.614], [-24.589, 10.735, 18.69], [-21.756, 13.67, 18.602], [-24.034, 14.363, 18.055], [-22.444, 11.483, 17.786], [-21.099, 4.191, 19.402], [-19.558, 7.149, 19.223], [-18.912, 4.894, 18.58], [-16.081, 7.808, 18.62], [-18.246, 8.49, 17.703], [-16.617, 5.52, 17.969], [-21.118, 10.02, 19.131], [-19.555, 12.904, 19.309], [-18.908, 10.74, 18.397], [-16.082, 13.666, 18.769], [-18.269, 14.357, 17.918], [-16.63, 11.477, 17.862], [-15.525, 4.178, 19.655], [-13.938, 7.125, 19.585], [-13.302, 4.883, 18.888], [-10.436, 7.809, 18.889], [-12.634, 8.499, 18.121], [-11.086, 5.573, 18.169], [-15.541, 10.034, 19.427], [-13.91, 12.933, 19.613], [-13.29, 10.736, 18.784], [-10.44, 13.655, 18.842], [-12.676, 14.343, 18.134], [-11.046, 11.423, 18.109], [-0.014, 0.029, 14.806], [0.033, 3.854, 14.845], [-3.378, 1.934, 14.882], [-6.764, 0.012, 14.863], [-10.106, -1.99, 14.933], [-13.53, -3.944, 14.865], [0.083, 7.8, 14.857], [-3.28, 5.833, 14.897], [-6.719, 3.889, 14.832], [-10.096, 1.958, 14.941], [-13.483, -0.017, 14.953], [-3.346, 9.743, 14.892], [-6.69, 7.77, 14.82], [-10.074, 5.852, 14.863], [-13.512, 3.932, 14.894], [-1.121, 1.956, 13.531], [-1.06, 5.842, 13.578], [-4.456, 3.9, 13.582], [-7.869, 1.953, 13.574], [-11.225, -0.013, 13.652], [-14.612, -1.959, 13.606], [-1.096, 9.732, 13.574], [-4.439, 7.779, 13.576], [-7.846, 5.842, 13.544], [-11.238, 3.897, 13.618], [-14.591, 1.94, 13.607], [-4.488, -0.011, 13.584], [-7.863, -1.969, 13.594], [-11.248, -3.91, 13.599], [-14.65, 5.838, 13.554], [-2.238, -0.012, 12.306], [-2.221, 3.914, 12.293], [-5.597, 1.946, 12.315], [-8.992, -0.012, 12.352], [-12.357, -1.945, 12.356], [-15.753, -3.888, 12.302], [-2.199, 7.782, 12.309], [-5.578, 5.842, 12.299], [-9.005, 3.894, 12.31], [-12.338, 1.93, 12.366], [-15.717, -0.003, 12.333], [-5.594, -1.97, 12.313], [-9.006, 7.792, 12.326], [-12.381, 5.832, 12.333], [-15.748, 3.865, 12.304], [0.0, 0.0, 9.614], [0.0, 3.898, 9.614], [-3.385, 1.949, 9.614], [-6.77, 0.0, 9.614], [-10.155, -1.949, 9.614], [-13.54, -3.898, 9.614], [0.0, 7.795, 9.614], [-3.385, 5.847, 9.614], [-6.77, 3.898, 9.614], [-10.155, 1.949, 9.614], [-13.54, 0.0, 9.614], [-3.385, 9.744, 9.614], [-6.77, 7.795, 9.614], [-10.155, 5.847, 9.614], [-13.54, 3.898, 9.614], [-1.128, 1.949, 8.351], [-1.128, 5.847, 8.351], [-4.513, 3.898, 8.351], [-7.898, 1.949, 8.351], [-11.283, 0.0, 8.351], [-14.668, -1.949, 8.351], [-1.128, 9.744, 8.351], [-4.513, 7.795, 8.351], [-7.898, 5.847, 8.351], [-11.283, 3.898, 8.351], [-14.668, 1.949, 8.351], [-4.513, 0.0, 8.351], [-7.898, -1.949, 8.351], [-11.283, -3.898, 8.351], [-14.668, 5.847, 8.351], [-2.257, 0.0, 7.052], [-2.257, 3.898, 7.052], [-5.642, 1.949, 7.052], [-9.026, 0.0, 7.052], [-12.411, -1.949, 7.052], [-15.796, -3.898, 7.052], [-2.257, 7.795, 7.052], [-5.642, 5.847, 7.052], [-9.026, 3.898, 7.052], [-12.411, 1.949, 7.052], [-15.796, 0.0, 7.052], [-5.642, -1.949, 7.052], [-9.026, 7.795, 7.052], [-12.411, 5.847, 7.052], [-15.796, 3.898, 7.052]]}}], "notes_on_the_results": {"notes": ["the contact's top layer has distorted, by up to 0.10 Å, as in a charge density wave that fits this cell or by the sheet's pull, while the slab's bottom was held flat, so the barriers and the step in the vacuum level include any change that this makes in the contact"]}, "run_times": ["starting structure from the learned potential PET-MAD (126 atoms): 83 s on 16 vCPUs (AMD EPYC).", "r²SCAN+rVV10 relaxation in our DFT code (126 atoms): 2,029 s on 60 vCPUs (Intel Xeon).", "r²SCAN+rVV10 single point in our DFT code (126 atoms): 247 s on 60 vCPUs (AMD EPYC).", "r²SCAN+rVV10 single points on the whole and its two parts in our DFT code (126 atoms): 256 s on 60 vCPUs (AMD EPYC)."]}